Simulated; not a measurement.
{"formula": "MnCoRh4Ga2", "space_group": "P4/mmm", "property": "magnetic moments under pressure", "method": {"name": "r²SCAN, from cells of slightly less and more volume with the shape and atoms relaxed, at 0 K", "program": "dft", "known_error": "In our tests of r²SCAN on three strongly magnetic metals, the net moment's fall with pressure was within 12% of the measured one in two of them, but three times too small in YFe₂, and in 29 crystals whose d ln m/d ln V was 1 or more, another meta-GGA found no magnetic order in half, and typically differed by a factor of two in the rest."}, "notes": ["The remaining notes are on the crystal's structure and ground state.", "r²SCAN puts the magnetic metals Cr, Fe and Co too low in energy beside many of their compounds, so one that has been made can seem unstable, most of all where that element is among its competing phases.", "r²SCAN can give a metal moments that are too large, or that the real one lacks, and can choose the wrong order."], "caution": "Some of these results are doubtful; see the notes after them.", "structure": {"cell": {"a": 4.241, "c": 5.969}, "sites": [["Mn", "1a", 0, 0, 0], ["Co", "1d", 0.5, 0.5, 0.5], ["Rh", "4i", 0, 0.5, 0.255], ["Ga", "1b", 0, 0, 0.5], ["Ga", "1c", 0.5, 0.5, 0]], "relaxed_in": "r²SCAN", "starting_structure": "a calculated one from the Open Quantum Materials Database"}, "values": {"log_moment_slope_with_log_volume": 0.22, "hydrostatic_bulk_modulus_GPa": 211}, "ground_state": {"method": "r²SCAN", "program": "dft", "energy_above_hull_meV_per_atom": 10, "magnetic_order": "ferromagnetic"}, "notes_on_the_results": {"notes": ["With 2% less and more volume (steps of 0.02 in ln V), and the shape and atoms relaxed, in the same magnetic order, the pressure changes by +4.42 and −4.01 GPa, which is a bulk modulus of 211 GPa. Each 1% of volume changes a by 0.33% and c by 0.33%.", "The integral of the spin density's size, which is 1.09 μB per atom, changes by −0.46% when squeezed and by +0.44% when stretched, so d ln m/d ln V is 0.22. The net moment changes by −0.012 and +0.010 μB per formula unit.", "Its elastic constants didn't settle whether the structure is mechanically stable, and these results are for it with its symmetry kept."]}, "run_times": {"this_property": ["r²SCAN relaxation in a fixed cell, 5 runs (8 atoms, 810 k-points, spin-polarised): from 11 s (1 step) to 33 s (3 steps) on 16 vCPUs (Intel Xeon), summing to 1.7 min."]}}